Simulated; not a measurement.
{"material": "MgS₀.₃₇₅Te₀.₆₂₅/AlSb on AlSb(110)", "family": "junctions between semiconductors of different families", "design": {"substrate": "AlSb", "face": "110", "first": "MgS0.375Te0.625", "second": "AlSb"}, "junction": "MgS₀.₃₇₅Te₀.₆₂₅/AlSb on AlSb(110)", "substrate": "AlSb", "face": "110", "method": "VASP. Each layer is strained to the substrate's lattice and relaxed in r²SCAN+rVV10. Its band edges are HSE06's, plus the shift that spin–orbit coupling gives the valence edge in r²SCAN. A superlattice of the two, relaxed in r²SCAN, lines them up. An alloy's conduction edge is the centre of its lowest unfolded valley. Its valence edge comes from the centre of its cell's three top levels, split again by the standard three-band formula, with its parents' calculated splitting under this strain and the cell's own strength of spin–orbit coupling.", "check_against_measurements": {"summary": "Against 14 measured junctions between families, the barrier for holes missed by 0.38 eV on average and by up to 0.75. Ten have germanium or its tin alloy as one side, six of them from one laboratory, and all ten steps came out too large in size. Only two join a III–V to a II–VI, and both came out about 0.2 eV too small. The other two, with silicon and copper chloride, came out 0.6 eV too small, and silicon-rich layers were left out of these rules after that was seen. Ten were measured on (001), where the offset depends on the interface's make-up, and all were calculated on (110). Barriers for electrons missed by 0.34 on average, their changes were no better than predicting none, and the gaps weren't scored.", "properties": {"barrier for holes": {"bar": "missed, with values 0.38 eV off on average against a bar of 0.34, though its error in a change is 0.17 where predicting no change has 0.49", "least_change_taken_as_resolved": "0.65 eV"}}, "failed": {"barrier for electrons": "an error in a change of 0.34 eV, against a bar of 0.17 and 0.33 for predicting no change"}}, "limits": "The atoms are at rest and the interfaces abrupt. Each layer is taken as coherent and uniform, whether or not it could be grown so. This method's gaps are mostly too small, by up to about 0.3 eV in cubic III–V compounds, 0.5 in cubic II–VI ones and 0.9 in ZnO, so it can close a narrow gap that is really open. Real interfaces between families mix and dope each other, which is left out. Against the centre of the top levels in cells of 256 atoms, in r²SCAN without spin–orbit coupling, an alloy's valence edge was mostly within 0.04 eV, but up to 0.12 too low in alloys of very unlike anions, whose highest, partly localised level lay up to 0.18 above it. The small cell also mixes the valleys, so the conduction edge can lie 0.3 eV above the cell's lowest level, and is then uncertain by about 0.1.", "definition": "A barrier is the step in energy that a carrier meets in passing from the first layer into the second, as the mean of the superlattice's two interfaces. For electrons it is the second layer's conduction edge less the first's, and for holes the first layer's valence edge less the second's.", "barriers_eV": {"HSE06": {"electrons": 0.262, "holes": -1.452}, "HSE06 with spin–orbit coupling": {"electrons": 0.262, "holes": -1.464}}, "alignment_as_calculated": "of type II, with electrons in the first layer and holes in the second, whose edges lie 1.28 eV apart, though its smaller barrier is near enough to zero for the method's error to change the type", "first_layer": {"material": "MgS0.375Te0.625", "cell": "one special quasirandom structure of 32 atoms", "unstrained_a_by_Vegards_law_A": 6.15, "mean_strain_in_plane_percent": 0.24, "strain_along_growth_axis_percent": -0.29, "mean_tensile_stress_in_plane_GPa": 0.5, "mean_bond_lengths_A": {"Mg–S": 2.504, "Mg–Te": 2.774}, "band_gap_eV": {"HSE06": 2.939, "HSE06 with spin–orbit coupling": 2.745}, "HSE06_valleys_above_conduction_edge_eV": {"Γ": [0.0], "X": [0.48, 0.48, 0.45], "Δ": [0.64, 0.64, 0.64], "L": [1.22, 1.23, 1.23, 1.23]}, "splitting_of_top_two_valence_bands_from_its_parents_under_this_strain_eV": 0.016, "small_cells_own_highest_level_above_the_valence_edge_eV": 0.034, "structure_before_relaxing": {"cell_A": [[8.719, 0.0, 0.0], [0.0, 12.33, 0.0], [0.0, 0.0, 8.685]], "symbols": ["Mg", "S", "Mg", "S", "Mg", "Te", "Mg", "S", "Mg", "Te", "Mg", "Te", "Mg", "Te", "Mg", "S", "Mg", "S", "Mg", "Te", "Mg", "Te", "Mg", "S", "Mg", "Te", "Mg", "Te", "Mg", "Te", "Mg", "Te"], "positions_A": [[0.0, 0.0, 1.086], [0.0, 1.541, 3.257], [2.18, 3.082, 3.257], [2.18, 4.624, 1.086], [0.0, 0.0, 5.428], [0.0, 1.541, 7.599], [2.18, 3.082, 7.599], [2.18, 4.624, 5.428], [0.0, 6.165, 1.086], [0.0, 7.706, 3.257], [2.18, 9.248, 3.257], [2.18, 10.789, 1.086], [0.0, 6.165, 5.428], [0.0, 7.706, 7.599], [2.18, 9.248, 7.599], [2.18, 10.789, 5.428], [4.359, 0.0, 1.086], [4.359, 1.541, 3.257], [6.539, 3.082, 3.257], [6.539, 4.624, 1.086], [4.359, 0.0, 5.428], [4.359, 1.541, 7.599], [6.539, 3.082, 7.599], [6.539, 4.624, 5.428], [4.359, 6.165, 1.086], [4.359, 7.706, 3.257], [6.539, 9.248, 3.257], [6.539, 10.789, 1.086], [4.359, 6.165, 5.428], [4.359, 7.706, 7.599], [6.539, 9.248, 7.599], [6.539, 10.789, 5.428]]}, "structure_after_relaxing": {"cell_A": [[8.719, 0.0, 0.0], [0.0, 12.33, 0.0], [0.0, 0.0, 8.672]], "symbols": ["Mg", "S", "Mg", "S", "Mg", "Te", "Mg", "S", "Mg", "Te", "Mg", "Te", "Mg", "Te", "Mg", "S", "Mg", "S", "Mg", "Te", "Mg", "Te", "Mg", "S", "Mg", "Te", "Mg", "Te", "Mg", "Te", "Mg", "Te"], "positions_A": [[0.017, 0.282, 1.278], [0.066, 1.67, 3.332], [2.18, 3.081, 3.282], [2.18, 4.481, 1.154], [0.192, 0.075, 5.242], [0.066, 1.642, 7.527], [2.18, 3.395, 7.572], [2.18, 4.524, 5.345], [0.21, 5.967, 1.101], [0.066, 7.6, 3.301], [2.181, 9.365, 3.459], [2.183, 10.888, 1.134], [0.001, 5.789, 5.375], [0.065, 7.581, 7.521], [2.178, 9.421, 7.395], [2.177, 10.908, 5.378], [4.349, 0.282, 1.278], [4.294, 1.67, 3.333], [6.539, 2.88, 3.465], [6.539, 4.507, 1.178], [4.16, 0.075, 5.243], [4.293, 1.642, 7.528], [6.539, 3.201, 7.405], [6.539, 4.515, 5.34], [4.149, 5.967, 1.101], [4.294, 7.6, 3.301], [6.539, 9.171, 3.235], [6.542, 10.924, 1.108], [4.359, 5.789, 5.375], [4.294, 7.582, 7.521], [6.539, 9.224, 7.574], [6.536, 10.92, 5.369]]}}, "second_layer": {"material": "AlSb", "cell": "four atoms", "unstrained_a_by_Vegards_law_A": 6.165, "mean_strain_in_plane_percent": 0.0, "strain_along_growth_axis_percent": -0.0, "mean_tensile_stress_in_plane_GPa": -0.0, "mean_bond_lengths_A": {"Al–Sb": 2.67}, "band_gap_eV": {"HSE06": 1.748, "HSE06 with spin–orbit coupling": 1.543}, "HSE06_valleys_above_conduction_edge_eV": {"Δ": [0.0, 0.0, 0.0], "X": [0.02, 0.02, 0.02], "L": [0.17, 0.17, 0.17, 0.17], "Γ": [0.48]}, "r2SCAN_splitting_of_top_two_valence_bands_eV": 0.0, "structure_before_relaxing": {"cell_A": [[4.359, 0.0, 0.0], [0.0, 6.165, 0.0], [0.0, 0.0, 4.359]], "symbols": ["Al", "Sb", "Al", "Sb"], "positions_A": [[0.0, 0.0, 1.09], [0.0, 1.541, 3.269], [2.18, 3.082, 3.269], [2.18, 4.624, 1.09]]}, "structure_after_relaxing": {"cell_A": [[4.359, 0.0, 0.0], [0.0, 6.165, 0.0], [0.0, 0.0, 4.359]], "symbols": ["Al", "Sb", "Al", "Sb"], "positions_A": [[0.0, 0.0, 1.09], [0.0, 1.541, 3.269], [2.18, 3.082, 3.269], [2.18, 4.624, 1.09]]}}, "superlattice_before_relaxing": {"cell_A": [[8.719, 0.0, 0.0], [0.0, 12.33, 0.0], [0.0, 0.0, 34.782]], "symbols": ["Mg", "S", "Mg", "S", "Mg", "Te", "Mg", "S", "Mg", "Te", "Mg", "Te", "Mg", "Te", "Mg", "S", "Mg", "S", "Mg", "Te", "Mg", "Te", "Mg", "S", "Mg", "Te", "Mg", "Te", "Mg", "Te", "Mg", "Te", "Mg", "S", "Mg", "S", "Mg", "Te", "Mg", "S", "Mg", "Te", "Mg", "Te", "Mg", "Te", "Mg", "S", "Mg", "S", "Mg", "Te", "Mg", "Te", "Mg", "S", "Mg", "Te", "Mg", "Te", "Mg", "Te", "Mg", "Te", "Al", "Sb", "Al", "Sb", "Al", "Sb", "Al", "Sb", "Al", "Sb", "Al", "Sb", "Al", "Sb", "Al", "Sb", "Al", "Sb", "Al", "Sb", "Al", "Sb", "Al", "Sb", "Al", "Sb", "Al", "Sb", "Al", "Sb", "Al", "Sb", "Al", "Sb", "Al", "Sb", "Al", "Sb", "Al", "Sb", "Al", "Sb", "Al", "Sb", "Al", "Sb", "Al", "Sb", "Al", "Sb", "Al", "Sb", "Al", "Sb", "Al", "Sb", "Al", "Sb", "Al", "Sb", "Al", "Sb", "Al", "Sb"], "positions_A": [[0.017, 0.282, 1.278], [0.066, 1.67, 3.332], [2.18, 3.081, 3.282], [2.18, 4.481, 1.154], [0.192, 0.075, 5.242], [0.066, 1.642, 7.527], [2.18, 3.395, 7.572], [2.18, 4.524, 5.345], [0.21, 5.967, 1.101], [0.066, 7.6, 3.301], [2.181, 9.365, 3.459], [2.183, 10.888, 1.134], [0.001, 5.789, 5.375], [0.065, 7.581, 7.521], [2.178, 9.421, 7.395], [2.177, 10.908, 5.378], [4.349, 0.282, 1.278], [4.294, 1.67, 3.333], [6.539, 2.88, 3.465], [6.539, 4.507, 1.178], [4.16, 0.075, 5.243], [4.293, 1.642, 7.528], [6.539, 3.201, 7.405], [6.539, 4.515, 5.34], [4.149, 5.967, 1.101], [4.294, 7.6, 3.301], [6.539, 9.171, 3.235], [6.542, 10.924, 1.108], [4.359, 5.789, 5.375], [4.294, 7.582, 7.521], [6.539, 9.224, 7.574], [6.536, 10.92, 5.369], [0.017, 0.282, 9.95], [0.066, 1.67, 12.004], [2.18, 3.081, 11.954], [2.18, 4.481, 9.826], [0.192, 0.075, 13.914], [0.066, 1.642, 16.199], [2.18, 3.395, 16.244], [2.18, 4.524, 14.017], [0.21, 5.967, 9.773], [0.066, 7.6, 11.974], [2.181, 9.365, 12.131], [2.183, 10.888, 9.806], [0.001, 5.789, 14.047], [0.065, 7.581, 16.193], [2.178, 9.421, 16.067], [2.177, 10.908, 14.051], [4.349, 0.282, 9.95], [4.294, 1.67, 12.005], [6.539, 2.88, 12.138], [6.539, 4.507, 9.851], [4.16, 0.075, 13.915], [4.293, 1.642, 16.2], [6.539, 3.201, 16.077], [6.539, 4.515, 14.012], [4.149, 5.967, 9.773], [4.294, 7.6, 11.973], [6.539, 9.171, 11.907], [6.542, 10.924, 9.78], [4.359, 5.789, 14.047], [4.294, 7.582, 16.193], [6.539, 9.224, 16.246], [6.536, 10.92, 14.041], [8.719, 0.0, 18.434], [8.719, 1.541, 20.614], [2.18, 3.082, 20.614], [2.18, 4.624, 18.434], [8.719, 0.0, 22.793], [8.719, 1.541, 24.973], [2.18, 3.082, 24.973], [2.18, 4.624, 22.793], [8.719, 0.0, 27.153], [8.719, 1.541, 29.332], [2.18, 3.082, 29.332], [2.18, 4.624, 27.153], [8.719, 0.0, 31.512], [8.719, 1.541, 33.692], [2.18, 3.082, 33.692], [2.18, 4.624, 31.512], [8.719, 6.165, 18.434], [8.719, 7.706, 20.614], [2.18, 9.248, 20.614], [2.18, 10.789, 18.434], [8.719, 6.165, 22.793], [8.719, 7.706, 24.973], [2.18, 9.248, 24.973], [2.18, 10.789, 22.793], [8.719, 6.165, 27.153], [8.719, 7.706, 29.332], [2.18, 9.248, 29.332], [2.18, 10.789, 27.153], [8.719, 6.165, 31.512], [8.719, 7.706, 33.692], [2.18, 9.248, 33.692], [2.18, 10.789, 31.512], [4.359, 0.0, 18.434], [4.359, 1.541, 20.614], [6.539, 3.082, 20.614], [6.539, 4.624, 18.434], [4.359, 0.0, 22.793], [4.359, 1.541, 24.973], [6.539, 3.082, 24.973], [6.539, 4.624, 22.793], [4.359, 0.0, 27.153], [4.359, 1.541, 29.332], [6.539, 3.082, 29.332], [6.539, 4.624, 27.153], [4.359, 0.0, 31.512], [4.359, 1.541, 33.692], [6.539, 3.082, 33.692], [6.539, 4.624, 31.512], [4.359, 6.165, 18.434], [4.359, 7.706, 20.614], [6.539, 9.248, 20.614], [6.539, 10.789, 18.434], [4.359, 6.165, 22.793], [4.359, 7.706, 24.973], [6.539, 9.248, 24.973], [6.539, 10.789, 22.793], [4.359, 6.165, 27.153], [4.359, 7.706, 29.332], [6.539, 9.248, 29.332], [6.539, 10.789, 27.153], [4.359, 6.165, 31.512], [4.359, 7.706, 33.692], [6.539, 9.248, 33.692], [6.539, 10.789, 31.512]]}, "superlattice_after_relaxing": {"cell_A": [[8.719, 0.0, 0.0], [0.0, 12.33, 0.0], [0.0, 0.0, 34.782]], "symbols": ["Mg", "S", "Mg", "S", "Mg", "Te", "Mg", "S", "Mg", "Te", "Mg", "Te", "Mg", "Te", "Mg", "S", "Mg", "S", "Mg", "Te", "Mg", "Te", "Mg", "S", "Mg", "Te", "Mg", "Te", "Mg", "Te", "Mg", "Te", "Mg", "S", "Mg", "S", "Mg", "Te", "Mg", "S", "Mg", "Te", "Mg", "Te", "Mg", "Te", "Mg", "S", "Mg", "S", "Mg", "Te", "Mg", "Te", "Mg", "S", "Mg", "Te", "Mg", "Te", "Mg", "Te", "Mg", "Te", "Al", "Sb", "Al", "Sb", "Al", "Sb", "Al", "Sb", "Al", "Sb", "Al", "Sb", "Al", "Sb", "Al", "Sb", "Al", "Sb", "Al", "Sb", "Al", "Sb", "Al", "Sb", "Al", "Sb", "Al", "Sb", "Al", "Sb", "Al", "Sb", "Al", "Sb", "Al", "Sb", "Al", "Sb", "Al", "Sb", "Al", "Sb", "Al", "Sb", "Al", "Sb", "Al", "Sb", "Al", "Sb", "Al", "Sb", "Al", "Sb", "Al", "Sb", "Al", "Sb", "Al", "Sb", "Al", "Sb", "Al", "Sb"], "positions_A": [[0.006, 0.182, 1.268], [0.063, 1.527, 3.35], [2.18, 2.923, 3.265], [2.18, 4.349, 1.088], [0.191, -0.095, 5.229], [0.06, 1.471, 7.519], [2.18, 3.214, 7.55], [2.18, 4.355, 5.333], [0.202, 5.893, 0.982], [0.075, 7.403, 3.295], [2.18, 9.173, 3.462], [2.18, 10.768, 1.177], [0.004, 5.619, 5.382], [0.066, 7.423, 7.521], [2.18, 9.26, 7.37], [2.18, 10.744, 5.358], [4.353, 0.182, 1.268], [4.296, 1.527, 3.35], [6.539, 2.73, 3.454], [6.539, 4.412, 1.178], [4.168, -0.095, 5.229], [4.3, 1.471, 7.519], [6.539, 3.039, 7.395], [6.539, 4.354, 5.333], [4.157, 5.893, 0.982], [4.285, 7.403, 3.295], [6.539, 8.956, 3.204], [6.539, 10.777, 1.118], [4.355, 5.619, 5.382], [4.293, 7.423, 7.521], [6.539, 9.058, 7.535], [6.539, 10.741, 5.315], [0.011, 0.113, 9.94], [0.064, 1.521, 11.976], [2.18, 2.922, 11.886], [2.18, 4.337, 9.785], [0.185, -0.086, 13.865], [0.022, 1.455, 16.196], [2.18, 3.188, 16.122], [2.18, 4.351, 13.94], [0.202, 5.816, 9.782], [0.065, 7.431, 12.002], [2.18, 9.203, 12.085], [2.18, 10.728, 9.774], [-0.003, 5.611, 14.08], [0.042, 7.517, 16.168], [2.18, 9.356, 16.034], [2.18, 10.778, 13.972], [4.349, 0.113, 9.94], [4.295, 1.521, 11.976], [6.539, 2.727, 12.11], [6.539, 4.355, 9.832], [4.175, -0.086, 13.865], [4.337, 1.455, 16.196], [6.539, 3.143, 16.154], [6.539, 4.336, 14.005], [4.157, 5.816, 9.782], [4.294, 7.431, 12.002], [6.539, 9.001, 11.867], [6.539, 10.753, 9.743], [4.363, 5.611, 14.08], [4.317, 7.516, 16.168], [6.539, 9.191, 16.245], [6.539, 10.778, 13.963], [8.729, 0.067, 18.506], [8.717, 1.704, 20.611], [2.18, 3.242, 20.629], [2.18, 4.738, 18.438], [8.719, 0.166, 22.802], [8.721, 1.711, 24.982], [2.18, 3.255, 25.012], [2.18, 4.781, 22.817], [8.72, 0.173, 27.166], [8.717, 1.7, 29.358], [2.18, 3.242, 29.412], [2.18, 4.78, 27.212], [8.73, 0.167, 31.546], [8.74, 1.685, 33.725], [2.18, 3.226, 33.775], [2.18, 4.807, 31.6], [8.731, 6.254, 18.534], [8.716, 7.891, 20.628], [2.18, 9.424, 20.61], [2.18, 10.877, 18.38], [8.719, 6.326, 22.796], [8.72, 7.865, 24.979], [2.18, 9.412, 24.985], [2.18, 10.954, 22.801], [8.719, 6.324, 27.159], [8.716, 7.88, 29.323], [2.18, 9.413, 29.346], [2.18, 10.959, 27.167], [8.725, 6.359, 31.506], [8.733, 7.796, 33.733], [2.18, 9.327, 33.659], [2.18, 10.945, 31.541], [4.349, 0.067, 18.506], [4.361, 1.704, 20.611], [6.539, 3.253, 20.609], [6.539, 4.758, 18.419], [4.359, 0.166, 22.802], [4.357, 1.711, 24.982], [6.539, 3.249, 24.989], [6.539, 4.781, 22.802], [4.358, 0.173, 27.166], [4.361, 1.7, 29.358], [6.539, 3.25, 29.368], [6.539, 4.782, 27.176], [4.348, 0.167, 31.546], [4.338, 1.685, 33.725], [6.539, 3.141, 33.612], [6.539, 4.818, 31.536], [4.347, 6.254, 18.534], [4.362, 7.891, 20.628], [6.539, 9.437, 20.647], [6.539, 10.897, 18.435], [4.359, 6.326, 22.796], [4.358, 7.865, 24.979], [6.539, 9.407, 25.007], [6.539, 10.956, 22.835], [4.358, 6.324, 27.159], [4.362, 7.88, 29.323], [6.539, 9.426, 29.361], [6.539, 10.962, 27.179], [4.352, 6.359, 31.506], [4.345, 7.796, 33.733], [6.539, 9.303, 33.658], [6.539, 10.954, 31.56]]}, "run_times": ["r²SCAN+rVV10 relaxation of a strained layer in VASP, 2 runs (4 to 32 atoms): 86 to 5,595 s each on 16 vCPUs (AMD EPYC).", "r²SCAN and HSE06 levels of a strained layer in VASP, 2 runs (4 to 32 atoms): 51 to 1,232 s each on 16 vCPUs (AMD EPYC).", "r²SCAN levels of a strained layer, without and with spin–orbit coupling, in VASP, 2 runs (4 to 32 atoms): 33 to 500 s each on 16 vCPUs (AMD EPYC).", "r²SCAN relaxation of the superlattice in VASP (128 atoms): 3,596 s on 60 vCPUs (AMD EPYC)."]}